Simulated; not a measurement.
{"formula": "SrNi4Ga8", "space_group": "I4/mmm", "property": "electric field gradients and quadrupole couplings", "method": {"name": "r²SCAN", "program": "our DFT code", "known_error": "In our tests on 74 crystals, 83 quadrupole couplings of various elements lay typically 10% from the measured ones, and within 25% four times in five, though small ones can be far off."}, "notes": ["The gradients are for atoms at rest. Vzz is the tensor's principal value of largest size. A coupling is the size of eQVzz/h, for the isotope's tabulated quadrupole moment Q (Stone, IAEA, INDC(NDS)-0833, 2021). A site's number counts its element's sites in the structure's order.", "The gradient at Ni is less sure than the known error says. In our repeats of gradients over 0.3 × 10²¹ V/m² that passed our other checks, our DFT code's and VASP's sizes differed by over a quarter at 17 of 48 sites of Ni and 12 of 44 of Ir, against 4% of all others."], "caution": "Some of these results are doubtful; see the notes after them.", "structure": {"cell": {"a": 8.619, "c": 5.124}, "sites": [["Sr", "2a", 0, 0, 0], ["Ni", "8f", 0.25, 0.25, 0.25], ["Ga", "8i", 0.3456, 0, 0], ["Ga", "8j", 0.2721, 0.5, 0]], "relaxed_in": "r²SCAN", "starting_structure": "a calculated one from the Alexandria database"}, "values": {"sites": {"Sr": {"Vzz_1e21_V_per_m2": 3.59, "asymmetry": 0.0, "isotope": "87Sr", "quadrupole_coupling_size_MHz": 26.5, "highest_NQR_line_MHz": 4.41}, "Ni": {"Vzz_1e21_V_per_m2": -2.69, "asymmetry": 0.32, "isotope": "61Ni", "quadrupole_coupling_size_MHz": 10.5, "highest_NQR_line_MHz": 5.36}, "Ga1": {"Vzz_1e21_V_per_m2": 6.03, "asymmetry": 0.16, "Vzz_axis": "along c", "isotope": "69Ga", "quadrupole_coupling_size_MHz": 24.9, "highest_NQR_line_MHz": 12.5}, "Ga2": {"Vzz_1e21_V_per_m2": 6.76, "asymmetry": 0.45, "Vzz_axis": "at right angles to c", "isotope": "69Ga", "quadrupole_coupling_size_MHz": 28.0, "highest_NQR_line_MHz": 14.5}}}, "ground_state": {"method": "r²SCAN", "program": "our DFT code", "energy_above_hull_meV_per_atom": 114, "magnetic_order": "none"}, "notes_on_the_results": {"notes": ["By Löwdin's projections, Ga1's p orbital along the axis of Vzz holds 0.63 electrons, and the two across it 0.79 each on average; Ga2's p orbital along the axis of Vzz holds 0.65 electrons, and the two across it 0.81 each on average. These counts move charge from anions to cations, so they compare only between sites with like neighbours, and to about 0.03 electron. In our tests an imbalance of under 0.2 electron followed the gradient poorly.", "At Sr and Ni, a coarser mesh of k-points may change the gradient by up to a quarter, or by 0.04 × 10²¹ V/m² where it is small."]}, "run_times": {"this_property": ["Our DFT code, r²SCAN single point with electric field gradients (13 atoms, 1,215 k-points): 10 s on 16 vCPUs (AMD EPYC).", "Our DFT code, r²SCAN single point with electric field gradients (13 atoms, 500 k-points): 59 s on 4 vCPUs (Intel Xeon).", "Our DFT code, r²SCAN single point (13 atoms, 500 k-points): 60 s on 4 vCPUs (Intel Xeon).", "Together these used 11 vCPU-minutes."]}}